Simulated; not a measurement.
{"formula": "RbMg2PuCl8", "space_group": "P-1", "property": "effective masses", "method": {"name": "r²SCAN+rVV10 without spin–orbit coupling or phonons, as the bare bands' conductivity masses, averaged over each edge's carriers at 300 K", "program": "The DFT code and BoltzTraP2 26.3.1"}, "notes": ["A carrier's mass is the harmonic mean over directions.", "The distance to the next band is the least at one k-point, among the states within 0.1 eV of the edge.", "A density-of-states mass is that of one band with both spins which would hold as many carriers.", "The moments are held in their order, which a real crystal may have lost at 300 K. Another order, even of nearly the same energy, can halve or double a heavy mass.", "Values are capped at 50 mₑ. A heavier mass is only rough, and the interpolation's noise can make it far too light.", "In reality an actinide's 5f bands are much changed by spin–orbit coupling and by correlation, which are left out, so the figures for any edge that is made of them are only a rough guide.", "Coordinates of k are in the reciprocal axes of the conventional cell.", "The remaining notes are on the crystal's structure and ground state.", "A partly filled 5f shell has several states in r²SCAN, and a calculation can end in one that is up to 0.1 eV per atom above the lowest, with another gap and another ranking of the magnetic orders.", "r²SCAN puts the filled 5f levels of plutonium too high and the empty ones too low, so the real gap may be much wider than r²SCAN's, as it was by 1.5 to 2 eV in our tests of three dioxides.", "With spin–orbit coupling a gap in r²SCAN+rVV10 is usually too narrow, so it needn't be nearer the real one than the gap without.", "r²SCAN+rVV10 can choose the wrong magnetic order, or give one to a crystal that really has none."], "caution": "Some of these results are doubtful; see the notes after them.", "structure": {"cell": {"a": 6.179, "b": 6.513, "c": 8.951, "alpha": 74.91, "beta": 78.84, "gamma": 79.49}, "sites": [["Rb", "1a", 0, 0, 0], ["Mg", "2i", 0.4715, 0.46, 0.2126], ["Pu", "1b", 0, 0, 0.5], ["Cl", "2i", 0.1487, 0.6812, 0.7442], ["Cl", "2i", 0.2386, 0.7681, 0.2947], ["Cl", "2i", 0.3215, 0.2442, 0.4683], ["Cl", "2i", 0.401, 0.2719, 0.0344]], "relaxed_in": "r²SCAN+rVV10", "starting_structure": "a calculated one from the Alexandria database"}, "values": {"electron_mass_mₑ": "over 50", "electron_masses_by_direction_mₑ": {"at 2° from b": "over 50", "at 16° from the normal to the ab plane": "over 50", "at 7° from the normal to the bc plane": "over 50"}, "electron_density_of_states_mass_mₑ": 14, "effective_density_of_conduction_states_at_300_K_per_cm3": 1.4e+21, "conduction_bottom_at": "zone-boundary point k = (0.5, 0.5, 0.5)", "distance_to_the_next_conduction_band_of_its_spin_eV": 0.05, "distance_to_the_conduction_bottom_of_the_other_spin_eV": 1.62, "hole_mass_mₑ": "over 50", "hole_masses_by_direction_mₑ": {"at 5° from [10−1]": "over 50", "at 19° from [111]": "over 50", "at 19° from the normal to the ac plane": "over 50"}, "hole_density_of_states_mass_mₑ": 20, "effective_density_of_valence_states_at_300_K_per_cm3": 2.2e+21, "valence_top_at": "zone-boundary point k = (0.5, 0, 0.5)", "distance_to_the_next_valence_band_of_its_spin_eV": 0.2, "distance_to_the_valence_top_of_the_other_spin_eV": 1.99}, "ground_state": {"method": "r²SCAN+rVV10", "program": "dft", "energy_above_hull_meV_per_atom": 105, "magnetic_order": "ferromagnetic", "kind_of_order_is_decided_in_this_method": false}, "notes_on_the_results": {"notes": ["Electrons, whose edge lies at the zone-boundary point k = (0.5, 0.5, 0.5): 57 mₑ at 2° from b, 210 at 16° from the normal to the ab plane and 290 at 7° from the normal to the bc plane, with a harmonic mean of 120. Their density-of-states mass, that of one band with both spins which would hold as many carriers as all their valleys do, is 14.4 mₑ. At the edge's own wavevector, the next band of its spin lies 0.16 eV higher. Among the states within 0.1 eV of the edge, that vertical distance falls to about 0.05 eV. The other spin's edge lies about 1.62 eV higher.", "The valence band comes within 0.02 eV of its top at the zone-boundary point k = (0.5, 0.5, 0.5) too.", "Holes, whose edge lies at the zone-boundary point k = (0.5, 0, 0.5): 340 mₑ at 5° from [10−1], 2100 at 19° from [111] and 3600 at 19° from the normal to the ac plane, with a harmonic mean of 820. Their band comes within 0.02 eV of that edge at the zone-boundary point k = (0.5, 0.5, 0.5), where the gap counts as direct. Their density-of-states mass, that of one band with both spins which would hold as many carriers as all their valleys do, is 19.9 mₑ. At the edge's own wavevector, the next band of its spin lies 0.22 eV lower. Among the states within 0.1 eV of the edge, that vertical distance falls to about 0.20 eV. The other spin's edge lies about 1.99 eV lower.", "The gap of these bands, 0.99 eV, is well under HSE06's, 3.64, so their edges may be other states than the real ones, or have other shapes.", "The remaining notes are on the crystal's structure and ground state.", "The ground state's moments on plutonium are the spins alone, without the orbital moments that spin–orbit coupling brings. The real moments on plutonium, and their order, may be quite different, or they may vanish.", "The magnetic order is undecided, since the lowest states are too close to rank with confidence."], "on_the_method": {"known_error": "We have no test on magnets or on bands as narrow as its electrons' and holes', whose masses depend strongly on the functional, and whose real carriers often hop as small polarons."}}, "run_times": {"this_property": ["r²SCAN+rVV10 single point with band energies, 4 runs (12 atoms, 144 k-points, spin-polarised): from 58 s (bands at 40 k-points) to 6.3 min (bands at 85 k-points) on 16 vCPUs, summing to 12 min.", "BoltzTraP2, band interpolation and Boltzmann transport (12 atoms, 4 bands, 85 irreducible k-points): 2 s on 4 vCPUs (AMD EPYC).", "Together these used 3.1 vCPU-hours."]}}